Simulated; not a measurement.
{"formula": "BaCaAl4O8", "space_group": "Imm2", "property": "Seebeck coefficient against doping and temperature", "of": {"carriers": "electrons"}, "method": {"name": "Boltzmann equation at a constant relaxation time, on r²SCAN's bands with spin–orbit coupling", "program": "The DFT code and BoltzTraP2 26.3.1", "known_error": "In our only tests with gaps over 1 eV in r²SCAN, on three oxides and TiCoSb, whose gaps reach 2.2 eV, it fell short of all 14 measured coefficients, typically by a third."}, "notes": ["BoltzTraP2 interpolated the bands from 105 k-points that symmetry leaves distinct, and misses further points near the edges by about 1 meV.", "Each mass is that of one parabolic band with as many electrons and the same conductivity or Seebeck coefficient.", "The values without an axis are for grains of all orientations side by side.", "While one sign of carrier conducts, the coefficient depends on how the relaxation time changes with energy, and not on its length. The second set of values has scattering in proportion to the density of states, which in doped crystals missed measurements by more, nearly always falling short, and sometimes had the wrong sign.", "The highest power factor is sought among the dopings of 10¹⁷ to 10²¹ per cm³ that give the coefficient the carriers' own sign, and leave the Fermi level within 0.5 eV of the gap.", "Doping only moves the Fermi level in the static crystal's bands, which is crude at 10²¹ per cm³. Phonon drag and polarons are left out, and whether the crystal can be so doped or so heated isn't calculated.", "The remaining notes are on the crystal's structure and ground state.", "The gap in r²SCAN is typically 20 to 30% too narrow, by our tests."], "caution": "Some of these results are doubtful; see the notes after them.", "structure": {"cell": {"a": 8.147, "b": 9.03, "c": 5}, "sites": [["Ba", "2a", 0, 0, 0], ["Ca", "2b", 0, 0.5, 0.4321], ["Al", "8e", 0.2047, 0.333, 0.9572], ["O", "4c", 0.2046, 0, 0.5592], ["O", "4d", 0, 0.3304, 0.0639], ["O", "8e", 0.2077, 0.3253, 0.6048]], "relaxed_in": "r²SCAN", "starting_structure": "a calculated one, made by putting other elements into a structure from the Materials Project or the Crystallography Open Database and relaxing it with the learned potential PET-OMat"}, "values": {"net_doping_per_cm3": [1e+18, 1e+19, 1e+20, 1e+21], "seebeck_coefficient_microvolt_per_K": {"300 K": [-382, -193, -59, null], "600 K": [-472, -277, -109, null], "900 K": [-526, -329, -149, null]}, "seebeck_coefficient_with_scattering_by_density_of_states_microvolt_per_K": {"300 K": [-333, -152, -36, null], "600 K": [-423, -230, -74, null], "900 K": [-475, -280, -106, null]}, "seebeck_coefficient_by_axis_microvolt_per_K": {"a": {"300 K": [-382, -193, -58, null], "600 K": [-472, -277, -109, null], "900 K": [-525, -329, -148, null]}, "b": {"300 K": [-382, -193, -58, null], "600 K": [-472, -277, -109, null], "900 K": [-525, -329, -149, null]}, "c": {"300 K": [-382, -194, -59, null], "600 K": [-472, -278, -110, null], "900 K": [-526, -330, -150, null]}}, "conductivity_over_relaxation_time_1e18_per_ohm_m_s": {"300 K": [0.066, 0.65, 6.2, null], "600 K": [0.064, 0.64, 6.1, null], "900 K": [0.062, 0.62, 6.0, null]}, "conductivity_over_relaxation_time_by_axis_1e18_per_ohm_m_s": {"a": {"300 K": [0.062, 0.61, 5.8, null], "600 K": [0.06, 0.6, 5.7, null], "900 K": [0.058, 0.58, 5.6, null]}, "b": {"300 K": [0.069, 0.68, 6.5, null], "600 K": [0.067, 0.67, 6.4, null], "900 K": [0.065, 0.65, 6.2, null]}, "c": {"300 K": [0.067, 0.67, 6.3, null], "600 K": [0.065, 0.65, 6.2, null], "900 K": [0.063, 0.63, 6.1, null]}}, "fermi_level_above_the_conduction_band_bottom_eV": {"300 K": [-0.05, 0.02, 0.18, null], "600 K": [-0.15, -0.03, 0.17, null], "900 K": [-0.28, -0.1, 0.14, null]}, "conductivity_mass_in_electron_masses": {"300 K": [0.43, 0.43, 0.45, null], "600 K": [0.44, 0.44, 0.46, null], "900 K": [0.45, 0.46, 0.47, null]}, "seebeck_mass_in_electron_masses": {"300 K": [0.42, 0.42, 0.43, null], "600 K": [0.42, 0.42, 0.43, null], "900 K": [0.43, 0.43, 0.43, null]}, "highest_power_factor_over_relaxation_time_1e10_W_per_m_K2_s": {"300 K": 2.7, "600 K": 7.4, "900 K": 13}, "doping_at_that_power_factor_per_cm3": {"300 K": 2e+19, "600 K": 7e+19, "900 K": 1e+20}, "seebeck_coefficient_at_that_power_factor_microvolt_per_K": {"300 K": -131, "600 K": -135, "900 K": -136}, "gap_of_these_bands_eV": 5.35}, "ground_state": {"method": "r²SCAN", "program": "dft", "energy_above_hull_meV_per_atom": 0, "magnetic_order": "none"}, "notes_on_the_results": {"notes": ["The bands have a gap of 5.35 eV, against a gap of 5.35 eV without spin–orbit coupling.", "Within 0.3 eV of their bottom, the conduction bands have minima at Γ (one valley).", "A null Seebeck coefficient at one doping is where the Fermi level would lie over 0.5 eV beyond the gap, which wasn't calculated."]}, "run_times": {"this_property": ["r²SCAN+SOC single point with band energies, 3 runs (14 atoms, 45 k-points): from 15 s (bands at 51 k-points) to 34 s (bands at 67 k-points) on 16 vCPUs (Intel Xeon), summing to 64 s.", "BoltzTraP2, band interpolation and Boltzmann transport (14 atoms, 22 bands, 105 irreducible k-points): 9 s on 4 vCPUs (AMD EPYC).", "BoltzTraP2, band interpolation and search for valleys (14 atoms, 22 bands, 105 irreducible k-points): 3 s on 4 vCPUs (AMD EPYC).", "Together these used 18 vCPU-minutes."]}}